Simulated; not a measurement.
{"defect": "Al in place of Ga", "passivant": "H", "place": "2.3 Å into the amorphous InGaZnO₄ from interface 1, amorphous InGaZnO₄ under amorphous SiO₂", "stack": "amorphous SiO₂ on amorphous InGaZnO₄ (model 2)", "series": ["H beside Al on the Ga site of amorphous InGaZnO₄ in a stack of amorphous SiO₂ on amorphous InGaZnO₄ (model 2), by its depth at interface 1, amorphous InGaZnO₄ under amorphous SiO₂"], "model": "The clean cell has 245 atoms and is 11.0 × 11.0 Å in the plane. It repeats 14 Å of amorphous InGaZnO₄ and 13 Å of amorphous SiO₂, with no vacuum. The periodic stack has 14 Å of amorphous InGaZnO₄ and 13 Å of amorphous SiO₂, with two abrupt interfaces and no hydrogen. Both glasses were melted and quenched together, with walls to keep their cations from mixing, on the learned potential NEP89, and then annealed on the learned potential PET-MAD, while a restraint kept the layers from polarising along the normal. This one was chosen from 8 that r²SCAN relaxed, by their energies, gaps, built-in fields and odd coordinations. r²SCAN aged it by keeping whichever of 280 local disturbances lowered it, and relaxed its atoms and its period at a fixed area. It is one model of many possible local structures.", "method": "Plane-wave PAW DFT in our DFT code, with waves that fade out about a cutoff of 510 eV and end at 561, the one k-point (¼, ¼, ¼) and 0.01 eV of Gaussian smearing. The meta-GGA r²SCAN and the screened hybrid HSE06 each relaxed all the atoms, at a fixed lattice. The learned potential PET-MAD, which knows no charge, relaxed 48 starts of the bare defect and 128 with the passivant, and proposed their forms. Rough neutral single points, and then the relaxed states' orbitals, suggested which charges could be stable with the Fermi level between about -0.3 and 2.9 eV on HSE06's scale below. No charge past ±4 was tried, nor past ±2 in a cell that differs from the clean one only by an O atom or an added H. r²SCAN relaxed the likeliest forms, and any that were built by rule, with the charge +2, +1, 0 or −1 when bare and +1 or 0 with the passivant. In each charge that the bare defect or the passivated one held, it also relaxed any new form among the lowest two that another learned potential found from those forms and 32 or more distortions. For the bare and the passivated defect that search had two rounds, whose starts and forms are counted together, repeats included. The second had more and other distortions, and handed up to twice as many forms to r²SCAN. HSE06 relaxed the lowest of them, and further starts. Each charge's lowest state was then solved again with a free spin and a search for lower electronic states. A charge counts only if it stays at the defect, and its periodic images are removed by this study's own solution of Komsa and Pasquarello's model for layered dielectrics. The single points are only of the charges that HSE06 holds. So small a cell can't show a shallow level. A layer's band edges are calculated apart, in the same functional on a k-mesh, and lined up by the potential at its inner atoms. They are the bulk material's, and lack a thin layer's confinement, though a monolayer's are those of the lone sheet. A crystal's have r²SCAN's shift from spin–orbit coupling, which nothing else has, and a glass's lie in the tails of its bands. No energy has vibrations or temperature.", "known_errors": "Against 10 measured activation energies of H₂'s reaction with dangling bonds and of the H's loss, with zero-point terms, HSE06 was 0.35 eV off on average (16% of their size). That missed our marks, but beat predicting no change between like cases. The others' mean misses were: HISS 0.36 eV (17%), r²SCAN 0.39 eV (18%). At the Si and Ge of a channel, its barriers counted from H₂ in the gas were on average 0.33 eV too low (21%), and its energies to free an H atom 0.48 eV too high (18%). Some of the measured barriers count from H₂ dissolved in the oxide, which could move that first error by 0.1 eV (6%) either way. Those are all in Si, SiGe, SiC or SiO₂, and no other material's, passivant's or step's energy was checked. r²SCAN's anharmonic X–H stretches were on average 2.6% from 12 measured ones, some of them on free surfaces. That failed our check, as it did no better between like cases than predicting no change. Against 10 measured levels of dangling bonds at Si and SiC under SiO₂, HSE06 was 0.58 eV off on average (28% of the gap). That failed our check, as it did no better between like cases than predicting no change. On Si its +1/0 levels were on average 0.31 eV too low (28%), and its 0/−1 levels 0.13 eV too high (12%). On SiC those of a C adatom over a second-layer C, which may not be the measured centre, were 2.01 eV too high (62%). Against 46 measured levels of main-group defects in bulk crystals, placed in the middle of such stacks' channels, HSE06 gave a value for 43, and was 0.13 eV off on average (7% of the gap). That missed our marks, but beat predicting no change between like cases. Against 24 measured levels of transition metals placed likewise, HSE06 was 0.18 eV off on average (13% of the gap). That passed our check. Against 9 measured levels in insulators, which are less surely assigned, HSE06 gave a value for 7, and was 0.54 eV off on average (8% of the insulator's calculated gap), mostly too low. That missed our marks, but beat predicting no change between like cases. Against 36 measured valence offsets at insulators, HSE06 was 0.73 eV off on average (36% of their size), mostly too low. That missed our marks, but beat predicting no change between like cases. HSE06's isotropic hyperfine couplings were a median of 22% from 9 measured ones. That missed our marks, but beat predicting no change between like cases. This stack's HSE06 barrier for holes from amorphous InGaZnO₄ into amorphous SiO₂, as a mean over its interfaces, is 0.48 eV (30%) under one laboratory's measurement. A 4×4 k-mesh moved r²SCAN's formation energies of seven defects by up to 0.03 eV (about 1%) in a stack on Si that is 12 Å wide, and a Si vacancy's by 0.18 eV (about 5%) in one of 11 Å. The search for forms had one round unless the method says two, and it can miss a lower one, above all in a glass. After one round, a harder search put some charge over 0.1 eV lower in r²SCAN in 18 of 70 random defects, by 0.55 eV on average (19% of those formation energies) and up to 1.3. After two, a third round did so in 8 of 50 others, by 0.47 eV on average (23% of those formation energies) and up to 1.0. A state with fewer than two unpaired electrons had our DFT code's light search for lower electronic states, and its standard one lowered none of 180 such states. In 139 defects, VASP's r²SCAN levels on the same structures differed by 0.02 eV on average (0.8% of the first layer's HSE06 gap). In 73 cases drawn at random, a wider search from another seed found a passivated form over 0.1 eV lower in r²SCAN for 21, by up to 3.44 eV (74% of its binding energy). In 69 cases, VASP's r²SCAN binding energy on the same structures differed by 0.03 eV on average (0.5%).", "notes": ["The lone interstitial: In HSE06's charge +1 it brings the new bonds Ga7–O228, Zn46–O88, Zn48–O63 and O111–H246.", "Bare: None of the other charges that were tried gave HSE06 a deep level in that range. This cell can't show a shallow level.", "With the passivant: Other charges were tried only in r²SCAN, which gave none that HSE06 took up. This cell can't show a shallow level."], "conventions": "Edges, levels and orbitals count from each functional's own valence edge of amorphous InGaZnO₄, where that layer comes nearest to the bare defect, though a lone interstitial inside that layer counts from the edge at its own place. A built-in field makes that edge vary with depth, which moves any energy that changes the charge. A binding energy is what it takes to remove the passivant, and a reaction energy is negative where passivation gives energy off. An energy at an edge or at mid-gap has the Fermi level there in amorphous InGaZnO₄, and each defect in its lowest held charge. Atoms keep their numbers in the clean stack, added ones follow those, and z runs across the layers. Each near atom is at its periodic image nearest the defect, so a bond may cross the cell's edge. An IAO charge is an atom's charge in our DFT code's intrinsic atomic orbitals.", "band_edges_eV": {"HSE06": {"amorphous InGaZnO₄": {"valence": 0.0, "conduction": 2.62}, "amorphous SiO₂": {"valence": -1.46, "conduction": 6.01}}, "HISS": {"amorphous InGaZnO₄": {"valence": 0.0, "conduction": 3.55}, "amorphous SiO₂": {"valence": -1.63, "conduction": 6.92}}, "TASK": {"amorphous InGaZnO₄": {"valence": 0.0, "conduction": 2.47}, "amorphous SiO₂": {"valence": -1.69, "conduction": 6.8}}, "r²SCAN": {"amorphous InGaZnO₄": {"valence": 0.0, "conduction": 1.51}, "amorphous SiO₂": {"valence": -1.45, "conduction": 4.92}}}, "binding_energy_eV": {"against a free H atom": {"at the valence edge": {"HSE06": 5.4, "HISS": 5.93, "r²SCAN": 4.58}, "at mid-gap": {"HSE06": 4.08, "HISS": 4.15, "r²SCAN": 3.83}, "at the conduction edge": {"HSE06": 2.77, "HISS": 2.38, "r²SCAN": 3.07}}, "against interstitial H, as found at one place 5.0 Å into the amorphous InGaZnO₄": {"at the valence edge, where HSE06 gives that the charge +1": {"HSE06": 0.21, "r²SCAN": 0.25}, "at mid-gap, where HSE06 gives that the charge +1": {"HSE06": 0.21, "r²SCAN": 0.25}, "at the conduction edge, where HSE06 gives that the charge +1": {"HSE06": 0.21, "r²SCAN": 0.25}}}, "reaction_energy_at_mid-gap_eV": {"exchanging atoms with H₂ molecules": {"HSE06": -1.82, "HISS": -1.89, "r²SCAN": -1.49}}, "effect on the gap of amorphous InGaZnO₄": {"bare, it is neutral across the gap; with the passivant, it has the charge +1 across the gap, as a fixed charge or an ionised donor": ["HSE06", "HISS", "r²SCAN"]}, "lowest_held_charges_as_the_Fermi_level_rises_through_that_gap": {"bare": {"HSE06": ["0"], "HISS": ["0"], "TASK": ["0"], "r²SCAN": ["0"]}, "passivated": {"HSE06": ["+1"], "HISS": ["+1"], "r²SCAN": ["+1"]}}, "charge_transition_levels_eV": {"bare": "No deep level was found.", "passivated": "No deep level was found."}, "agreement_of_the_functionals": {"spread_of_the_binding_energy_at_mid-gap": "0.32 eV, or 8% of HSE06's binding energy", "all_give_the_reaction_with_the_elements_one_sign": true, "all_give_one_effect_on_the_gap": true}, "bare_at_mid-gap_in_HSE06": [{"charge": "0", "net_spin_moment_mu_B": 0, "atoms": [{"atom": "Al246", "bonds_angstrom": {"O126": 1.722, "O120": 1.756, "O131": 1.784, "O113": 1.807}, "bond_angles_degrees": [91.0, 106.2, 107.7, 108.7, 109.2, 132.0], "iao_charge": 1.26}], "new_bonds_angstrom": {"O113–Al246": 1.81, "O120–Al246": 1.76, "O126–Al246": 1.72, "O131–Al246": 1.78}, "largest_move_of_a_host_atom_angstrom": {"within 5 Å": 0.13, "beyond": 0.04}, "included_correction_for_periodic_images_eV": 0.0}], "passivated_in_HSE06": [{"charge": "+1", "net_spin_moment_mu_B": 0, "atoms": [{"atom": "Al246", "bonds_angstrom": {"O126": 1.765, "O131": 1.84, "O113": 1.854, "O120": 1.884, "O202": 2.042}, "iao_charge": 1.27}, {"atom": "H247", "bonds_angstrom": {"O120": 0.96}, "iao_charge": 0.4}, {"atom": "In36", "bonds_angstrom": {"O221": 2.02, "O233": 2.053, "O134": 2.057, "O87": 2.277, "O90": 2.403}, "iao_charge": 1.34, "iao_charge_in_the_clean_stack": 1.34}, {"atom": "O120", "bonds_angstrom": {"H247": 0.96, "Al246": 1.884, "In28": 2.048}, "bond_angles_degrees": [103.1, 119.3, 123.6], "iao_charge": -0.78, "iao_charge_in_the_clean_stack": -0.84}], "new_bonds_angstrom": {"In36–O90": 2.4, "O113–Al246": 1.85, "O120–Al246": 1.88, "O120–H247": 0.96, "O126–Al246": 1.76, "O131–Al246": 1.84, "O202–Al246": 2.04}, "broken_bonds_angstrom": {"In36–O120": 3.99}, "largest_move_of_a_host_atom_angstrom": {"within 5 Å": 1.39, "beyond": 0.42}, "included_correction_for_periodic_images_eV": 0.05, "near_atoms_angstrom": {"O120": [0.45, 0.22, 0.65], "Al246": [-0.43, 0.7, -0.94], "H247": [0.43, -0.7, 0.94], "O126": [0.12, -0.84, -1.61], "O113": [-0.71, 2.29, -0.02], "O131": [-2.22, 0.41, -1.26], "In28": [0.05, 1.8, 1.9], "O134": [-1.57, -0.48, 2.42], "O106": [2.54, 1.46, -0.71], "O202": [0.39, 1.98, -2.3], "O218": [0.75, -1.75, 2.72], "Zn44": [3.36, 0.06, 0.3], "O221": [-2.5, -2.32, -0.29], "Ga20": [-2.63, -1.32, -1.82], "O224": [2.88, -1.63, 1.11], "Ga19": [2.2, 1.25, -2.49], "Si168": [-0.39, -0.86, 3.42], "In36": [-3.09, -1.45, 1.44], "O207": [0.38, 0.63, 3.75], "Ga17": [0.05, 3.67, -1.12], "Si154": [2.19, -2.43, 2.36], "O233": [-4.3, 0.19, 1.17], "O87": [-3.23, -3.29, 2.77], "O90": [-5.2, -2.6, 1.43]}}], "hydrogen's_vibrations_in_r²SCAN": {"charge": "+1", "stretches_with_only_that_bond's_atoms_moving_per_cm": [{"bond": "O120–H247", "length_angstrom": 0.963, "with_H": {"harmonic": 3772, "anharmonic_fundamental": 3591}, "with_D": {"harmonic": 2746, "anharmonic_fundamental": 2649}}], "harmonic_modes_of_its_H_with_all_other_atoms_held_per_cm": [563, 865, 3663], "their_zero_point_energy_eV": {"H": 0.316, "D": 0.223}}, "higher_forms_with_the_passivant": {"charge +1": {"r²SCAN": [{"eV_higher": 0.1, "net_spin_moment_mu_B": 0, "new_bonds_angstrom": {"In32–O96": 2.23, "O113–Al246": 1.78, "O120–Al246": 1.75, "O126–Al246": 1.79, "O126–H247": 0.97, "O131–Al246": 1.77}, "broken_bonds_angstrom": {"In32–O126": 2.97, "In34–O82": 2.73, "In38–O96": 2.86}}, {"eV_higher": 0.19, "net_spin_moment_mu_B": 0, "new_bonds_angstrom": {"O113–Al246": 1.78, "O120–Al246": 1.75, "O126–Al246": 1.85, "O126–H247": 0.98, "O131–Al246": 1.77}}, {"eV_higher": 0.23, "net_spin_moment_mu_B": 0, "new_bonds_angstrom": {"In36–O90": 2.38, "Zn44–O120": 2.03, "O113–Al246": 1.85, "O120–Al246": 1.83, "O126–Al246": 1.92, "O126–H247": 0.98, "O131–Al246": 1.87, "O202–Al246": 1.98}, "broken_bonds_angstrom": {"In36–O120": 4.33, "Zn44–O234": 2.64}}, {"eV_higher": 0.51, "net_spin_moment_mu_B": 0, "new_bonds_angstrom": {"O113–Al246": 1.78, "O120–Al246": 1.74, "O126–Al246": 1.8, "O126–H247": 0.99, "O131–Al246": 1.75}, "broken_bonds_angstrom": {"Zn45–O63": 2.63, "Zn48–O126": 2.87}}, {"eV_higher": 0.55, "net_spin_moment_mu_B": 0, "new_bonds_angstrom": {"O106–H247": 1.0, "O113–Al246": 1.81, "O120–Al246": 1.75, "O126–Al246": 1.72, "O131–Al246": 1.78}, "broken_bonds_angstrom": {"Zn58–O113": 2.91}}, {"eV_higher": 1.27, "net_spin_moment_mu_B": 0, "new_bonds_angstrom": {"O113–Al246": 1.79, "O120–Al246": 1.73, "O126–Al246": 1.7, "O131–Al246": 1.88, "O131–H247": 0.97}, "broken_bonds_angstrom": {"Zn56–O131": 2.34}}]}}, "charges_tried_and_not_held_with_the_passivant": {"r²SCAN": {"0": "an electron lay in the stack's own empty states, wholly or in part"}}, "run_times": ["r²SCAN relaxation in our DFT code, 54 runs (245 to 246 atoms): 64 to 1,326 s each on 16 vCPUs (AMD EPYC, AMD EPYC 9755, AMD EPYC 9R45, Intel Xeon, Intel Xeon 6975P-C, Intel Xeon Platinum 8375C).", "search of the defect's forms with the learned potential PET-MAD, 6 runs (245 to 246 atoms): 207 to 725 s each on 16 vCPUs (AMD EPYC, Intel Xeon).", "r²SCAN single point with a search for lower states in our DFT code, 6 runs (245 to 246 atoms): 119 to 385 s each on 16 vCPUs (AMD EPYC, AMD EPYC 9755, AMD EPYC 9R45, Intel Xeon).", "r²SCAN rough single points on the proposed forms in our DFT code, 16 runs (245 to 246 atoms): 78 to 215 s each on 16 vCPUs (AMD EPYC, AMD EPYC 9755, Intel Xeon, Intel Xeon 6975P-C, Intel Xeon Platinum 8488C).", "relaxations with a learned potential, and not DFT, 9 runs (245 to 246 atoms): 7 to 15 s each on one shared H100.", "HSE06 relaxation in our DFT code, 4 runs (245 to 246 atoms): 292 to 1,409 s each on 16 vCPUs (AMD EPYC, Intel Xeon).", "HSE06 single point with a search for lower states in our DFT code, 3 runs (245 to 246 atoms): 36 to 42 s each on one H200.", "HSE06 relaxation in our DFT code (245 atoms): 723 s on 32 vCPUs (Intel Xeon).", "HSE06 single point with a search for lower states in our DFT code, 2 runs (245 to 246 atoms): 837 to 1,048 s each on 32 vCPUs (Intel Xeon).", "HISS single point with a search for lower states in our DFT code, 2 runs (245 to 246 atoms): 803 to 1,073 s each on 32 vCPUs (AMD EPYC, Intel Xeon).", "HISS single point with a search for lower states in our DFT code (245 atoms): 61 s on one H200.", "TASK single point with a search for lower states in our DFT code, 2 runs (245 atoms): 170 to 204 s each on 16 vCPUs (AMD EPYC, Intel Xeon).", "r²SCAN displacements of hydrogen in our DFT code (246 atoms): 604 s on 16 vCPUs (Intel Xeon).", "HSE06 relaxation in our DFT code, 5 runs (246 atoms): 17 to 92 s each on one H200."]}